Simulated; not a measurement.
{"formula": "ScNiPd", "space_group": "C2/m", "property": "relaxed structure and formation energy", "method": {"name": "r²SCAN", "program": "dft", "known_error": "On alloys and other crystals with few anions or none in our tests, it missed measured formation enthalpies by 0.05 eV per atom and volumes by 1.5% on average. Its competing phases and elements may have used any of our builds. Put on one zero, their energies agreed within 0.13 meV per atom in nine of ten, but about one magnetic run in fifty ended in another state."}, "notes": ["A learned potential took the relaxation's first steps, and DFT finished it. No distortion of lower symmetry was looked for, except any that an order of spins or orbitals brings, so the crystal may be unstable against one.", "The hull is built from a list of measured and predicted phases of these elements, in the same method. Most of those were relaxed by a learned potential and then loosely by DFT, which in a few left the potential's cell as it was.", "In our tests the cohesive energies of 22 transition metals missed by 0.4 eV per atom on average, and a compound carries its elements' errors in proportion.", "The states at the Fermi level are averaged over about 0.1 eV.", "A label such as Pd1 counts that element's sites, in the structure's order.", "The formation energy is relative to hcp Sc (ferromagnetic in r²SCAN, unlike the real metal; the moments lower that metal by about 40 meV per Sc atom), ferromagnetic fcc Ni and fcc Pd (ferromagnetic in r²SCAN, unlike the real metal; the moments lower that metal by about 10 meV per Pd atom).", "Our list of phases has no other structure of this formula, so none was compared."], "structure": {"cell": {"a": 8.217, "b": 4.065, "c": 5.465, "beta": 100.94}, "sites": [["Sc", "4i", 0.3439, 0, 0.214], ["Ni", "4i", 0.3308, 0, 0.6897], ["Pd", "2a", 0, 0, 0], ["Pd", "2c", 0, 0, 0.5]], "relaxed_in": "r²SCAN", "before_relaxation": {"source": "a calculated one from the Alexandria database", "space_group": "C2/m", "cell": {"a": 8.34, "b": 4.086, "c": 5.523, "beta": 101.22}, "sites": [["Sc", "4i", 0.3432, 0, 0.213], ["Ni", "4i", 0.3319, 0, 0.69], ["Pd", "2a", 0, 0, 0], ["Pd", "2c", 0, 0, 0.5]]}}, "values": {"formation_energy_eV_per_atom": -0.596, "energy_above_hull_meV_per_atom": 102, "cohesive_energy_eV_per_atom": 4.86, "band_gap_eV": 0.0, "states_at_fermi_level_per_eV_per_atom": 0.4, "unenhanced_sommerfeld_coefficient_mJ_per_K2_per_mol_of_atoms": 0.95, "density_g_per_cm3": 7.78, "volume_Å3_per_atom": 14.94, "magnetic_order": "none", "dimensions_of_bonding": 3, "is_polar": false, "nearest_neighbours_Å": {"Sc–Ni": 2.6, "Ni–Pd": 2.72, "Pd–Pd": 2.73}, "neighbours": {"Sc": "5 Ni (2 at 2.60, 2 at 2.62 and 1 at 2.85 Å), 5 Pd (2 at 2.73, 2 at 2.78 and 1 at 2.85 Å) and 2 Sc at 3.26 Å", "Ni": "5 Sc (2 at 2.60, 2 at 2.62 and 1 at 2.85 Å), 5 Pd (1 at 2.72, 2 at 2.77 and 2 at 2.84 Å) and 2 Ni at 3.02 Å", "Pd1": "2 Pd at 2.73 Å, 6 Sc (4 at 2.78 and 2 at 2.85 Å) and 4 Ni at 2.84 Å [cuboctahedron]", "Pd2": "6 Ni (2 at 2.72 and 4 at 2.77 Å), 4 Sc at 2.73 Å and 2 Pd at 2.73 Å [cuboctahedron]"}, "lowest_mixture_of_other_formulas": [{"formula": "ScNi2", "space_group": "Fd-3m", "share_of_atoms": 0.5, "formation_energy_eV_per_atom": -0.488, "structure_is_from": "the Materials Project"}, {"formula": "Sc3Pd5", "space_group": "Cmcm", "share_of_atoms": 0.267, "formation_energy_eV_per_atom": -0.917, "structure_is_from": "OQMD"}, {"formula": "Sc2Pd5", "space_group": "Pnma", "share_of_atoms": 0.233, "formation_energy_eV_per_atom": -0.899, "structure_is_by_analogy": true}], "energy_above_that_mixture_meV_per_atom": 102}, "notes_on_the_results": {"notes": ["No lower state came from starting with parallel spins."]}, "run_times": {"relaxation_and_ground_state": ["The learned potential PET-OMat, first guess at the structure, which DFT may not use (6 atoms): 14 s on 4 vCPUs (AMD EPYC).", "r²SCAN single point, 5 runs (6 atoms): from 14 s (400 k-points, light settings) to 32 s (972 k-points) on 4 vCPUs (Intel Xeon), summing to 1.9 min.", "r²SCAN relaxation (6 atoms, 480 k-points, 7 steps): 11 s on 16 vCPUs (Intel Xeon).", "r²SCAN single point with band energies (6 atoms, 480 k-points, bands at 614 k-points): 7 s on 16 vCPUs (AMD EPYC).", "Together these used 13 vCPU-minutes."]}}